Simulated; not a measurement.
{"formula": "AuIn2", "space_group": "Fm-3m", "property": "the elastic constants, and the bulk, shear and Young's moduli", "method": {"name": "small strains, starting from the crystal as relaxed in SCAN", "program": "VASP 6.6.1", "run_in": "SCAN", "as_run": ["VASP strained the relaxed crystal, in SCAN."], "in_general": "The cell is strained slightly along each independent direction, its atoms are relaxed, and the elastic constants are read from the stresses, in the ground state's own method and magnetic order. The moduli are Hill's means for a dense polycrystal at 0 K. They say how a perfect crystal gives at first, and nothing of when it yields or breaks. Our DFT code, VASP or ABINIT gives the forces and stresses, and our own scripts fit the constants to them. Outside our DFT code they also relax the atoms, and they correct VASP's stress for its cutoff."}, "notes": ["VASP strained the relaxed crystal, in SCAN."], "values": {"bulk_modulus_in_GPa": 84, "shear_modulus_in_GPa": 28, "Young's_modulus_in_GPa": 76}, "structure": {"cell": {"a": 6.487}, "sites": [["Au", "4a", 0, 0, 0], ["In", "8c", 0.25, 0.25, 0.25]], "relaxed_in": "SCAN", "starting_structure": "a measured one from the Crystallography Open Database"}, "notes_on_the_results": {"notes": ["Elastic constants in GPa (atoms relaxed under strains of about 2%): C₁₁ = 118, C₁₂ = 67.7, C₄₄ = 30.0.", "A polycrystal, by Hill's mean: bulk modulus 84.5 GPa, shear modulus 28.0 GPa, Young's modulus 75.6 GPa, Poisson's ratio 0.35."]}, "run_times": {"this_calculation": ["The learned potential PET-OMat, finite-difference Hessian to precondition DFT's relaxation, 2 runs (3 atoms): 7 to 8 s each on 4 vCPUs (Intel Xeon).", "VASP, SCAN relaxation in a fixed cell for the elastic constants, 2 runs (3 atoms, 16×16×16 k-mesh, 3 steps): 14 to 16 min each on 16 vCPUs (AMD EPYC).", "Together these used 8.2 vCPU-hours."]}}